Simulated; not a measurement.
{"formula": "Y2Sc2BiP", "space_group": "I4mm", "property": "altermagnetism and spin splitting", "method": {"name": "r²SCAN", "program": "dft", "known_error": "Its classing of a given order agreed with a second analysis for all 137 antiferromagnets in our tests, so it is as sure as the calculated order and structure."}, "notes": ["The values leave out spin–orbit coupling.", "The remaining notes are on the crystal's structure and ground state.", "r²SCAN can give a metal moments that are too large, or that the real one lacks, and can choose the wrong order."], "values": {"is_altermagnet": false, "largest_spin_moment_within_a_sphere_μB": 0.4}, "structure": {"cell": {"a": 4.239, "c": 16.054}, "sites": [["Y", "2a", 0, 0, 0], ["Y", "2a", 0, 0, 0.3622], ["Sc", "4b", 0, 0.5, 0.1605], ["Bi", "2a", 0, 0, 0.8005], ["P", "2a", 0, 0, 0.5454]], "relaxed_in": "r²SCAN", "starting_structure": "a calculated one from the Open Quantum Materials Database"}, "ground_state": {"method": "r²SCAN", "program": "dft", "energy_above_hull_meV_per_atom": 79, "magnetic_order": "antiferromagnetic"}, "notes_on_the_results": {"notes": ["In the calculated order, spins are parallel out to 6.70 Å, and opposed in all of the Sc–Sc pairs at 8.03 Å and in none at 8.48 Å. The real crystal's pattern can be another.", "It isn't an altermagnet, since a translation takes one spin's atoms to the other's, which makes the two spins' bands the same at every k-point. None of the orders that were searched is one."]}}